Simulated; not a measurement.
{"formula": "MgNi3C", "space_group": "Pm-3m", "property": "relaxed structure and ground state", "method": {"name": "r²SCAN+rVV10", "program": "dft", "in_general": "The crystal is relaxed with density functional theory in a plane-wave PAW code, using r²SCAN+rVV10, with spin. That is r²SCAN, a meta-GGA functional, with the nonlocal rVV10 term for dispersion forces. DFT starts from a learned potential's guess (PET-MAD or PET-OMat) where that lies near the starting structure, and from the starting structure too where the guess goes far. A few collinear magnetic orders are tried wherever a moment survives, and the relaxation keeps the starting symmetry unless such an order lowers it. All this is at 0 K, for perfectly ordered crystals, without zero-point energy, spin–orbit coupling or a Hubbard U.", "caveats": ["In our tests, without rVV10, r²SCAN made most magnetic metals' net moments too large, a few by over half. A weak moment can be several times too large, and even a large one may not be real."]}, "notes": ["In our tests, without rVV10, r²SCAN made most magnetic metals' net moments too large, a few by over half. A weak moment can be several times too large, and even a large one may not be real."], "caution": "Some of these results are doubtful; see the notes after them.", "values": {"volume_Å3_per_atom": 10.75, "density_g_per_cm3": 6.56, "formation_energy_eV_per_atom": -0.104, "cohesive_energy_eV_per_atom": 4.95, "band_gap_eV": 0.0, "magnetic_order": "ferromagnetic", "net_spin_moment_μB_per_formula_unit": 0.54, "largest_atomic_spin_moment_μB": 0.16}, "structure": {"cell": {"a": 3.774}, "sites": [["Mg", "1a", 0, 0, 0], ["Ni", "3c", 0, 0.5, 0.5], ["C", "1b", 0.5, 0.5, 0.5]], "relaxed_in": "r²SCAN+rVV10", "starting_structure": "a calculated one from the Materials Project", "before_relaxation": {"space_group": "Pm-3m", "cell": {"a": 3.784}, "sites": [["Mg", "1a", 0, 0, 0], ["Ni", "3c", 0, 0.5, 0.5], ["C", "1b", 0.5, 0.5, 0.5]]}}, "notes_on_the_results": {"notes": ["Relaxed MgNi₃C: space group Pm-3m, 5 atoms in the primitive cell, 10.75 Å³ per atom, 6.56 g/cm³", "Neighbours: Mg has 12 Ni at 2.67 Å [cuboctahedron]. Ni has 2 C at 1.89 Å (180° apart), 4 Mg at 2.67 Å and 8 Ni at 2.67 Å. C has 6 Ni at 1.89 Å [CNi₆ octahedron]. The shortest Mg–Mg distance is 3.77 Å.", "Formation energy: −0.104 eV per atom, from hcp Mg (space group P6_3/mmc), ferromagnetic fcc Ni (space group Fm-3m) and graphite (space group P6_3/mmc).", "Magnetism: undecided, since the lowest states are too close to rank with confidence. One has no moments, and the results here are for another, which is ferromagnetic, with a net moment of 0.54 μB per formula unit (μ₀M = 0.116 T). The moments within atomic spheres, whose radii are about 0.4 of each atom's shortest bond and so grow with it, are Ni 0.16, C 0.04 μB. DFT often gives a metal weak moments that the real one lacks, so these may not be real.", "This is the lowest state found from seven collinear starts. On the structure relaxed from parallel spins, rougher runs with fewer k-points give the states these energies in meV per Ni: parallel, 0; no moments, +1.6. With the full k-points, and relaxed only where that promised a gain, the best other state lies 1.3 meV per Ni higher.", "Band gap (r²SCAN+rVV10): none, so it is a metal. The density of states at the Fermi level, averaged over about 0.1 eV, is 0.96 per eV per atom. Its spin polarisation is 65%, in favour of the minority spin."]}, "run_times": {"this_calculation": ["r²SCAN+rVV10 single point, 10 runs: from 4 s (5 atoms, 686 k-points, light settings) to 15 s (10 atoms, 432 k-points, spin-polarised, light settings) on 4 vCPUs, summing to 78 s.", "r²SCAN+rVV10 single point (10 atoms, 432 k-points, spin-polarised, light settings): 9 s on 16 vCPUs (AMD EPYC).", "r²SCAN+rVV10 relaxation (5 atoms, 686 k-points, spin-polarised, 5 steps): 7 s on 4 vCPUs (AMD EPYC).", "r²SCAN+rVV10 single point with band energies (5 atoms, 1,458 k-points, bands at 140 k-points, spin-polarised): 9 s on 4 vCPUs (AMD EPYC).", "Together these used 8.7 vCPU-minutes."]}}